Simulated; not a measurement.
{"formula": "Y2AlSn2", "space_group": "P4/mbm", "property": "relaxed structure and formation energy", "method": {"name": "r²SCAN", "program": "dft", "known_error": "On alloys and other crystals with few anions or none in our tests, it missed measured formation enthalpies by 0.05 eV per atom and volumes by 1.5% on average. Its competing phases and elements may have used any of our builds. Put on one zero, their energies agreed within 0.13 meV per atom in nine of ten, but about one magnetic run in fifty ended in another state."}, "notes": ["A learned potential took the relaxation's first steps, and DFT finished it. No distortion of lower symmetry was looked for, except any that an order of spins or orbitals brings, so the crystal may be unstable against one.", "The values with spin–orbit coupling rest on a further run, with no atom moved. All the others leave it out.", "The hull is built from a list of measured and predicted phases of these elements, in the same method. Most of those were relaxed by a learned potential and then loosely by DFT, which in a few left the potential's cell as it was.", "In our tests the cohesive energies of 22 transition metals missed by 0.4 eV per atom on average, and a compound carries its elements' errors in proportion.", "The states at the Fermi level are averaged over about 0.1 eV.", "The formation energy is relative to hcp Y (ferromagnetic in r²SCAN, unlike the real metal; the moments lower that metal by about 40 meV per Y atom), fcc Al and grey Sn.", "r²SCAN puts grey tin, the reference for Sn, about 0.1 eV per atom too far below white tin, the metal (against the real difference in Mehl et al., arXiv:2010.07168). So a metal's formation energy can be about 0.1 eV too high for each Sn atom, as our fit to measured intermetallics also finds, with a wide scatter. That changes its energy above the hull only where elemental Sn is a competing phase."], "values": {"formation_energy_eV_per_atom": -0.603, "energy_above_hull_meV_per_atom": 104, "cohesive_energy_eV_per_atom": 4.27, "band_gap_eV": 0.0, "states_at_fermi_level_per_eV_per_atom": 0.52, "unenhanced_sommerfeld_coefficient_mJ_per_K2_per_mol_of_atoms": 1.23, "density_g_per_cm3": 5.84, "volume_Å3_per_atom": 25.16, "magnetic_order": "none", "formation_energy_with_spin_orbit_eV_per_atom": -0.605, "band_gap_with_spin_orbit_eV": 0.0, "states_at_fermi_level_with_spin_orbit_per_eV_per_atom": 0.52, "dimensions_of_bonding": 3, "is_polar": false, "nearest_neighbours_Å": {"Sn–Sn": 2.86, "Al–Sn": 2.88, "Y–Sn": 3.03}, "neighbours": {"Y": "6 Sn (2 at 3.03 and 4 at 3.25 Å), 4 Al at 3.57 Å and 1 Y at 3.64 Å", "Al": "4 Sn at 2.88 Å and 8 Y at 3.57 Å", "Sn": "1 Sn at 2.86 Å, 2 Al at 2.88 Å and 6 Y (2 at 3.03 and 4 at 3.25 Å)"}, "lowest_mixture_of_other_formulas": [{"formula": "YSn", "space_group": "Cmcm", "share_of_atoms": 0.533, "formation_energy_eV_per_atom": -0.853, "structure_is_by_analogy": true}, {"formula": "YAl3", "space_group": "P6_3/mmc", "share_of_atoms": 0.267, "formation_energy_eV_per_atom": -0.468, "structure_is_from": "the Materials Project"}, {"formula": "YSn2", "space_group": "Cmcm", "share_of_atoms": 0.2, "formation_energy_eV_per_atom": -0.639, "structure_is_from": "the Materials Project"}], "energy_above_that_mixture_meV_per_atom": 104}, "structure": {"cell": {"a": 7.421, "c": 4.569}, "sites": [["Y", "4g", 0.1732, 0.6732, 0], ["Al", "2b", 0, 0, 0.5], ["Sn", "4h", 0.3636, 0.8636, 0.5]], "relaxed_in": "r²SCAN", "before_relaxation": {"source": "a calculated one from the Alexandria database", "space_group": "P4/mbm", "cell": {"a": 7.457, "c": 4.591}, "sites": [["Y", "4g", 0.1727, 0.6727, 0], ["Al", "2b", 0, 0, 0.5], ["Sn", "4h", 0.363, 0.863, 0.5]]}}, "notes_on_the_results": {"notes": ["Another structure of this formula, one built by analogy with a form of Y₂AlSi₂, in space group Immm, lies 40 meV per atom below the crystal. That structure has a formation energy of −0.644 eV per atom and 25.4 Å³ per atom, and is listed with 5 atoms in its primitive cell. On its own mesh of k-points, that structure's gap is zero in r²SCAN.", "No lower state came from starting with parallel spins."]}, "run_times": {"relaxation_and_ground_state": ["The learned potential PET-MAD, first guess at the structure, which DFT may not use (10 atoms): 13 s on 4 vCPUs (Intel Xeon).", "r²SCAN single point, 5 runs (10 atoms): from 14 s (128 k-points, light settings) to 25 s (350 k-points) on 4 vCPUs (Intel Xeon), summing to 1.7 min.", "r²SCAN relaxation (10 atoms, 144 k-points, 5 steps): 19 s on 4 vCPUs (Intel Xeon).", "r²SCAN single point with band energies (10 atoms, 180 k-points, bands at 118 k-points): 5 s on 16 vCPUs (AMD EPYC).", "r²SCAN single point with density of states (10 atoms, 108 k-points, 864-point k-mesh for the density of states): 11 s on 16 vCPUs (Intel Xeon).", "r²SCAN+SOC single point with density of states (10 atoms, 108 k-points, 864-point k-mesh for the density of states): 27 s on 16 vCPUs (Intel Xeon).", "Together these used 20 vCPU-minutes."]}}